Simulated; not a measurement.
{"formula": "TlNbO(P2O7)", "space_group": "P2_1/c", "property": "refractive index and optical absorption", "method": {"name": "r²SCAN by independent particles, moved to HSE06's gap, without excitons, local fields, phonons or spin–orbit coupling", "program": "dft", "known_error": "In our tests on 54 crystals with direct gaps over 1.2 eV, it missed the refractive index measured below the gap by 3% on average, while Abbe numbers were about a quarter too high, and absorption near the edge was often only half the measured."}, "notes": ["If p, d or f levels of Tl form a band edge, spin–orbit coupling mixes them, which can brighten a weak or forbidden transition, though not one that parity forbids.", "The onsets share the error of HSE06's gap. In our tests on 35 oxides of early transition metals to which it gave over 4 eV, HSE06's gap was always wider than the measured one, mostly an edge of absorption, by 1.0 eV on average.", "The remaining notes are on the crystal's structure and ground state.", "In a wide-gap oxide of Ti, V, Nb, Ta, Mo or W, the gap in r²SCAN is typically 0 to 15% below the measured edge of absorption, by our tests."], "caution": "The crystal's structure or ground state is in some doubt; see the notes after the results.", "values": {"refractive_index_at_long_wavelengths": 1.81, "electronic_permittivity": 3.29, "refractive_index_at_589_nm": 1.85, "refractive_index_at_589_nm_by_polarisation": {"along b": 1.82, "perpendicular to the bc plane": 1.84, "along c": 1.9}, "birefringence_at_long_wavelengths": 0.074, "birefringence_at_589_nm": 0.079, "abbe_number": 29, "onset_of_direct_absorption_at_1_per_μm_eV": 4.4, "onset_above_band_gap_eV": 0.26, "onset_of_direct_absorption_at_10_per_μm_eV": 5.12, "direct_absorption_at_589_nm_per_μm": 0, "efficiency_of_an_ideal_solar_cell_0.5_μm_thick_by_direct_absorption_percent": 0.0}, "structure": {"cell": {"a": 5.081, "b": 12.828, "c": 12.047, "beta": 111.08}, "sites": [["Tl", "4e", 0.2454, 0.1147, 0.0221], ["Nb", "4e", 0.4061, 0.0736, 0.7029], ["P", "4e", 0.0797, 0.7516, 0.7915], ["P", "4e", 0.191, 0.0865, 0.3867], ["O", "4e", 0.0632, 0.5157, 0.134], ["O", "4e", 0.0759, 0.2002, 0.3401], ["O", "4e", 0.1589, 0.2017, 0.6762], ["O", "4e", 0.2351, 0.6663, 0.3761], ["O", "4e", 0.2557, 0.6651, 0.7649], ["O", "4e", 0.3558, 0.0504, 0.3092], ["O", "4e", 0.3653, 0.1011, 0.5152], ["O", "4e", 0.4551, 0.0541, 0.8517]], "relaxed_in": "r²SCAN", "starting_structure": "a calculated one from the Materials Project"}, "ground_state": {"method": "r²SCAN", "program": "dft", "energy_above_hull_meV_per_atom": 5, "magnetic_order": "none"}, "notes_on_the_results": {"notes": ["Every transition is moved up by 0.81 eV, which makes the least direct gap 4.39 eV, as in HSE06. The band gap in HSE06 is 4.14 eV, and without phonons nothing is absorbed between the two.", "The transition across r²SCAN's least direct gap, at Γ, is weak: its Kane energy 2|p|²/m is 0.07 eV, as a mean over polarisations. That is summed over the 4 transitions within about 0.03 eV of the lowest. The first transition at that point whose mean Kane energy is 1 eV or more lies 1.03 eV higher.", "The polarisations' onsets lie close together: their spread, from where one reaches 1 per μm to where all do, is 0.03 eV.", "Up to 11 eV, the mean ε₂, smoothed by 0.1 eV, has peaks of 3.1 at 5.4 eV, 4.5 at 6.5 eV and 3.0 at 7.2 eV.", "The remaining notes are on the crystal's structure and ground state.", "The crystal lies 5 meV per atom above another structure of this formula, one from OQMD in space group C2/m."]}, "run_times": {"this_property": ["HSE06 single point with band energies (48 atoms, 8 k-points, bands at 5 k-points): 35 s on 32 vCPUs (AMD EPYC).", "r²SCAN single point with independent-particle optics (48 atoms, 36 k-points, 18-point k-mesh for the optics, 340 bands, k·p interpolation between the k-points): 88 s on 16 vCPUs (Intel Xeon).", "r²SCAN single point with independent-particle optics (48 atoms, 36 k-points, 1 k-point for the optics, 105 empty bands): 35 s on 16 vCPUs (AMD EPYC).", "Together these used 51 vCPU-minutes."]}}